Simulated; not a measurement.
{"compound": "Ru(C5H4Br)(C5H5)", "formula": "C10H9BrRu", "g_per_mol": 310.2, "ligands_with_charges_guessed_from_their_bond_lengths": {"C5H4Br": "Brc1ccc[cH-]1, bound by 5 C", "C5H5": "c1cc[cH-]c1, bound by 5 C"}, "crystal": "The start is a measured structure (at 100 K, Erhard et al., 2014, doi:10.1039/c3py01232h; COD 1513767). As it's used here, it's in P2_1/m and is made of molecules, with 2 C10H9BrRu in a primitive cell.", "method": "Plane-wave PAW DFT in VASP 6.6.1, at 520 eV, without spin–orbit coupling. rev-vdW-DF2 relaxed the crystal, with its cell and in its starting symmetry unless a mode at Γ proved clearly unstable, and the free molecule. r²SCAN-D4, r²SCAN+rVV10 and, in all but the dearest crystals, PBE0-D4 are single points on those structures. The compound is taken to stay this crystal and to evaporate whole: melting, other crystal forms, the loss of a ligand and decomposition weren't calculated, so a value doesn't show that it can be sublimed. Each molecule is in a cube that keeps it over 9 Å from its images, with a dipole correction. The crystal's k-mesh is 2×2×2 for its energies, in a primitive cell of 7.1×7.3×9.0 Å. PBE0's exact exchange is cut off at 7 Å in both phases. No larger or smaller molecule was tried in the vapour. Every method shares rev-vdW-DF2's harmonic vibrations. The crystal has no thermal expansion or disorder, which overstates the entropy of sublimation and the pressure. The gas is ideal, with one conformer and any mirror image. Above its melting point the real pressure is the liquid's, which is lower. The vibrations come from finite differences, of 0.015 Å in the gas and 0.015 Å in the crystal, in a cell of 168 atoms at one k-point, with Phonopy and no dipole–dipole correction. Imaginary modes count as real, and none as under 8 cm⁻¹. By our own approximation, each group that can turn has a weak further spring, so that its entropy tends to a free rotor's and doesn't grow without limit.", "known_errors": ["In a check against measurements, rev-vdW-DF2 met our marks for enthalpies and temperatures, but missed our mark for changes between like compounds. They're mostly halides, carbonyls, cyclopentadienyls and β-diketonates, with no amide or alkoxide. Some vibrations, single points and gases' shapes were redone after its first scores.", "On 69 measured crystals the enthalpy's mean error was 13% in rev-vdW-DF2, 13% in r²SCAN-D4, 19% in r²SCAN+rVV10 and 11% in PBE0-D4, with biases of +8%, +3%, +17% and +3%. Part of that is the measurements', as two of one compound differ by 13% on average, in the 39 that have several. In rev-vdW-DF2 the change between 92 like pairs was off by 14 kJ/mol (81% of its mean size), with the right sign in 40 of the 53 changes of 10 kJ/mol or more.", "On 29, the kelvins at which a measured pressure is reached were off by 8%, 12%, 8% and 12%, in that order of methods, and the pressures by a mean 1.0, 1.6, 1.0 and 1.7 powers of ten. For the 16 metal-organics, hypothetical packings included, log10 of the calculated pressure over the measured one averaged +1.2, +1.9, +0.1 and +2.4, and 9 M(acac)3's entropies of sublimation were 12 to 20% too high, which r²SCAN+rVV10's high enthalpies offset.", "Hypothetical packings were off by 24% in 25 enthalpies and 15% in 6 temperatures, in rev-vdW-DF2. The worst temperature, ZrBr4's, was off by -44%.", "A second DFT program, our DFT code, repeated 44 early crystals' static energies on the same structures. It differed by a mean 1.5% in r²SCAN+rVV10, but was always lower in rev-vdW-DF2: by 4 to 7% for compounds with carbon, and by up to 18% for halides.", "In small crystals, 680 eV (six tested) or finer grids (five) moved the static energies by 0.6% at most. Another 3 Å on the least vacuum and the mesh's least repeat (eleven) moved them by up to 0.3%, or 2% in SbI3. A larger cell for the vibrations moved six crystals' entropies by up to 1.6%, and their lowest optical modes by up to 7%, but in 39 whose first cell had forces of over 0.04 eV/Å it moved the entropy by up to 6%, and in 17 of those a low mode by 10 to 58%. ", "For a random 30 early molecules of over 35 atoms, a longer search of the gas's shapes, from another seed, gained at most 0.6 kJ/mol (0.3% of the static energy). "], "spin": {"net_unpaired_electrons": "0", "about": "No other spin of the crystal's own molecule was calculated."}, "sublimation": [{"change": "Ru(C5H4Br)(C5H5), crystal → Ru(C5H4Br)(C5H5), gas", "static_energy_kJ_per_mol": {"rev-vdW-DF2": 98.0, "r²SCAN-D4": 87.9, "r²SCAN+rVV10": 103.5, "PBE0-D4": 89.1, "range": "15.6 kJ/mol, 16% of their mean size"}, "enthalpy_at_298_K_kJ_per_mol": {"rev-vdW-DF2": 92.7, "r²SCAN-D4": 82.6, "r²SCAN+rVV10": 98.2, "PBE0-D4": 83.8, "range": "15.6 kJ/mol, 17% of their mean size"}, "entropy_at_298_K_and_1_bar_J_per_mol_K": 206, "zero_point_change_kJ_per_mol": -2.7}], "vapour_pressure_over_the_crystal": {"°C": [25, 75, 125], "log10_Pa": {"r²SCAN-D4": [1.3, 3.3, 4.9], "r²SCAN+rVV10": [-1.5, 1.0, 2.8], "PBE0-D4": [1.1, 3.2, 4.7]}, "K_at_which_it_is_133_Pa_(1_Torr)": {"rev-vdW-DF2": 356, "r²SCAN-D4": 317, "r²SCAN+rVV10": 377, "PBE0-D4": 321, "range": "60 K, 18% of their mean size"}}, "parts_of_the_first_static_energy_kJ_per_mol": {"parting_the_rigid_molecules_in_rev-vdW-DF2": 98.9, "their_relaxing_in_the_gas_in_rev-vdW-DF2": -0.8, "the_D4_term_of_r²SCAN-D4": 54.5, "the_D4_term_of_PBE0-D4": 97.7}, "in_rev-vdW-DF2": {"mean_bonds_Å": {"measured": {"Ru–C": 2.185}, "relaxed_crystal": {"Ru–C": 2.187}, "gas": {"Ru–C": 2.181}}, "crystal": {"density_g_per_cm3": 2.355, "short_contacts_between_molecules_Å": {"Br···H": 2.94, "Br···C": 3.51, "C···H": 2.88, "Ru···C": 4.18}, "lowest_optical_modes_at_Γ_cm-1": "38 38 53 56 60 70 70 71 85 89 103 104", "space_group": "P2_1/m", "hall_symbol": "-P 2yb", "cell_Å_and_degrees": [7.116, 8.986, 7.251, 90.0, 109.38, 90.0], "fractional_sites": "Ru 0.7299 0.7500 0.9911; Br 0.1306 0.7500 0.4552; C 0.9661 0.7500 0.8614; C 0.8440 0.6207 0.7952; C 0.6461 0.6702 0.6879; C 0.5328 0.6701 0.1482; C 0.7327 0.6195 0.2459; C 0.8543 0.7500 0.3044; H 0.1241 0.7500 0.9467; H 0.8936 0.5055 0.8194; H 0.5191 0.5985 0.6173; H 0.4046 0.5974 0.0864; H 0.7833 0.5049 0.2761"}, "gas": {"Ru(C5H4Br)(C5H5)": {"search": "The learned potential OrbMol-v2 relaxed 16 shaken starts, with any groups turned, and no other isomer tried. DFT relaxed the shape that it has in the crystal's start, and the potential's lowest. They ended within 0.3 kJ/mol. One ring was then turned halfway to its next atom and it was relaxed again, which gained under 0.3 kJ/mol, if anything.", "ligand_atoms_at_bonding_distance": "Ru has 10 C", "dipole_D": 1.87, "symmetry_within_0.3_Å": {"symmetry_number": 1}, "lowest_modes_cm-1": "25 67 143 179 231 300 335 384 389 395 444 449", "structure_Å": "Ru 0.406 0.808 0.225; Br -1.202 -2.348 -0.656; C 2.181 0.292 1.393; C 2.316 -0.241 0.069; C 2.088 1.721 1.289; C 2.306 0.856 -0.855; C 2.166 2.069 -0.101; C -1.455 1.788 -0.374; C -1.533 1.439 1.017; C -1.279 0.583 -1.133; C -1.406 0.014 1.133; C -1.244 -0.503 -0.196; H 2.158 -0.285 2.314; H 2.397 -1.295 -0.191; H 1.986 2.417 2.118; H 2.395 0.781 -1.936; H 2.133 3.076 -0.510; H -1.526 2.793 -0.784; H -1.673 2.135 1.841; H -1.210 0.491 -2.214; H -1.448 -0.577 2.044"}}}, "run_times": ["r²SCAN single point on a molecule, to choose its spin, in VASP (21 atoms): 58 s on 16 vCPUs (AMD EPYC).", "rev-vdW-DF2 relaxation of a crystal and its cell in VASP (42 atoms): 181 s on 16 vCPUs (AMD EPYC).", "rev-vdW-DF2 force constants of a crystal by finite differences in VASP, 2 runs (168 atoms): 2,635 to 3,281 s each on 16 vCPUs (AMD EPYC).", "phonons and free energies from the force constants, in Phonopy (42 atoms): 3 s on 4 vCPUs (Intel Xeon).", "single points on a crystal, up to r²SCAN+rVV10, in VASP (42 atoms): 109 s on 16 vCPUs (AMD EPYC).", "single points on a crystal, up to PBE0, in VASP (42 atoms): 275 s on 16 vCPUs (AMD EPYC).", "rev-vdW-DF2 single point on a molecule in its crystal's shape, in VASP (21 atoms): 87 s on 16 vCPUs (AMD EPYC).", "a search of a molecule's shapes, with the learned potential OrbMol-v2 (21 atoms): 36 s on 8 vCPUs (AMD EPYC).", "rev-vdW-DF2 relaxation of a molecule in VASP, 3 runs (21 atoms): 260 to 896 s each on 16 vCPUs (AMD EPYC, Intel Xeon).", "rev-vdW-DF2 force constants of a molecule by finite differences in VASP, 2 runs (21 atoms): 800 to 1,176 s each on 16 vCPUs (AMD EPYC).", "single points on a molecule, up to r²SCAN+rVV10, in VASP (21 atoms): 261 s on 16 vCPUs (AMD EPYC).", "single points on a molecule, up to PBE0, in VASP (21 atoms): 91 s on 16 vCPUs (AMD EPYC)."]}